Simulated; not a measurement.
{"formula": "P2Br4", "space_group": "P-1", "property": "band gap", "method": {"name": "HSE06, without phonons or spin–orbit coupling, but for the values that name the coupling", "program": "dft", "known_error": ""}, "notes": ["Coordinates of k are in the reciprocal axes of the conventional cell."], "values": {"band_gap_eV": 2.9, "gap_type": "indirect", "valence_top_at": "zone-boundary point k = (0.5, 0.5, 0)", "conduction_bottom_at": "zone-boundary point k = (0.5, 0.5, 0.5)", "least_direct_gap_eV": 2.97, "least_direct_gap_at": "zone-boundary point k = (0.5, 0.5, 0.5)", "band_gap_with_spin_orbit_eV": 2.89}, "structure": {"cell": {"a": 4.338, "b": 6.759, "c": 6.713, "alpha": 81.79, "beta": 78.8, "gamma": 72.41}, "sites": [["P", "2i", 0.1114, 0.4606, 0.1438], ["Br", "2i", 0.0268, 0.8387, 0.7727], ["Br", "2i", 0.3022, 0.3093, 0.6802]], "relaxed_in": "r²SCAN+rVV10", "starting_structure": "a calculated one, made by putting other elements into a structure from the Materials Project or the Crystallography Open Database and relaxing it with the learned potential PET-OMat"}, "ground_state": {"method": "r²SCAN+rVV10", "program": "dft", "energy_above_hull_meV_per_atom": 17, "band_gap_eV": 2.16, "magnetic_order": "none"}, "notes_on_the_results": {"notes": ["The gap with spin–orbit coupling is HSE06's, less the 0.01 eV that the coupling takes from the gap in r²SCAN on this structure."]}, "run_times": {"this_property": ["HSE06 single point with band energies (6 atoms, 72 k-points, bands at 4 k-points): 17 s on 16 vCPUs (Intel Xeon).", "r²SCAN single point, 2 runs (6 atoms): 7 s (60 k-points) and 21 s (240 k-points) on 4 vCPUs (Intel Xeon).", "r²SCAN single point with band energies (6 atoms, 60 k-points, bands at 186 k-points): 4 s on 16 vCPUs (Intel Xeon).", "r²SCAN single point with band energies (6 atoms, 60 k-points, bands at 30 k-points): 9 s on 4 vCPUs (Intel Xeon).", "r²SCAN+SOC single point with band energies (6 atoms, 60 k-points, with a search for the band edges over many further k-points): 11 s on 16 vCPUs (Intel Xeon).", "Together these used 11 vCPU-minutes.", "Of these, the runs added for a study of the band edges with spin–orbit coupling (methods run: r²SCAN, r²SCAN+SOC) used 6.5 vCPU-minutes.", "A calculation may also rest on runs that weren't added for it."]}}